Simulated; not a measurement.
{"property": "formation energy and charge levels of a defect in a 2D semiconductor or insulator", "host": "monolayer MoTe₂ (2H)", "formula": "MoTe2", "defect": "Re on a site of Mo beside P on a site of Te", "symbol": "Re_Mo–P_Te", "series": ["Atoms on a site of Mo, beside P on a site of Te, in monolayer MoTe₂, with what is put in changing", "Monolayers with Re on the site of a cation beside P on the site of an anion, with the host changing"], "method": "Plane-wave PAW DFT in our DFT code, on a free-standing monolayer that repeats only in its plane, with no symmetry and no vibrations. r²SCAN+rVV10 made 62 rough relaxations in a cell of 36 sites at one k-point, from different sites, remade bonds, random moves and net spins, and from the lowest neutral shapes among 120 relaxations in a learned potential. The search had no starts from the learned potential PET-MAD. In 3,051 other cases its starts gave a neutral form over 0.1 eV (4% of a typical gap) below the other first starts' in 1.0%, and such a form of another defect in 2.4%. That test covered only neutral states. r²SCAN+rVV10 relaxed the lowest few at each charge in the main cell of 108 sites at Γ, and HSE06, which has no dispersion here, relaxed the lowest few of those, and each charge's shape at the next. r²SCAN+rVV10 also tried HSE06's lowest. rev-vdW-DF2 relaxed only r²SCAN+rVV10's lowest, or failing that HSE06's. Each of these three functionals has its own lattice, which is held. Forces were brought under 0.025 eV/Å. The charges from −2 to +2 were tried. The screened hybrid is a single point on HSE06's structure. It is r²SCAN with a share of exact exchange that follows the sheet's calculated screening, from 5% at short range to 100% at long range. Spin–orbit coupling is only in the values that name it, which are single points with any moment along the normal. Each listed charge's lowest state in the main cell was tested by our DFT code's search for lower electronic states. A charged cell is corrected to a lone defect by our own form of the dielectric-slab correction (after Komsa and others, Phys. Rev. X 4, 031044), with r²SCAN+rVV10's static polarisabilities and the far atoms' potentials.", "lab_check_and_known_error": "This kind missed its lab check for levels, sites and ionisation energies, and passed it for the type of doping. The levels were measured by tunnelling in Mo and W dichalcogenides on substrates, while these sheets are free, and are themselves uncertain by 0.1 to 0.35 eV. With spin–orbit shifts added, HSE06's one-electron levels missed 21 measured depths by 0.30 eV on average (14% of the gap, against a mark of 10%), mostly by being shallower, and ordered 87% of clearly different pairs rightly. Its charge transition levels missed 12 by 0.29 eV (15%), the screened hybrid's by 0.27 (14%), and both ordered only 55% rightly. HSE06 had the measured type of doping in 24 of 26 cases, and the site, shape or spin in 10 of 14, some of them measured on thicker crystals, and two hosts' ionisation energies missed by 3% on average. Before doubtful measurements were set aside those were 25 of 29, 10 of 15 and, for three hosts, 6%. No formation energy was checked against a measurement. In r²SCAN+rVV10, and mostly in Mo and W dichalcogenides, a cell about twice as large moved formation energies and levels by 0.02 eV on average (under 1% of the mean energy or gap), though a shallow carrier's can move by 0.2. In that functional VASP repeated 49 formation energies to 0.02 eV on average (0.7% of their mean size), and 99 levels to under 0.01 eV (0.3% of the gap). In 59 cases from across this kind, a search with three times the starts found an HSE06 state that was over 0.1 eV lower (4% of a typical gap) at 10 of 195 charges, by up to 0.85 eV, though at none in a Mo or W dichalcogenide.", "definitions": "A defect counts as named while its guests stay near their sites and no other atom leaves its own by most of a bond. Other defects of the same atoms, such as swaps, weren't searched in full. Charge transition levels are thermodynamic, between the lowest shapes and spins found at each charge, and include the weakly screened energy of charging a sheet in vacuum. Of the band gaps, only the screened hybrid's and G₀W₀'s have that energy too, so a level just beyond another method's edge (a negative depth) can be inside a free sheet's gap. The screened hybrid's depths can be a few tenths of an eV too large, as its gap is mostly wider than G₀W₀'s and lacks spin–orbit coupling. A substrate or a dielectric would narrow the gap, and make donors and acceptors shallower. A carrier spreads over the cell if its mean weight on the outer half of the atoms is over 60% of that on all. A charge that is only such a carrier isn't counted, and a method that doesn't hold a charge has no value for its levels. A defect that is positive at mid-gap acts as a donor, and one that is negative as an acceptor, while a neutral one may still be a deep trap. There two charges are given where a level lies within 0.1 eV, and a neutral defect's spread carrier counts as given up. The screening length is 2π times the in-plane polarisability. One-electron levels are Kohn–Sham eigenvalues above that method's valence band, aligned by the far atoms with no charge correction. They're among the ten bands on either side of the last filled one, less those that spread over the cell. Without spin or spin–orbit coupling each holds two electrons. HSE06's solid reservoirs have r²SCAN+rVV10's cells, which are scaled to its own minimum unless they hold layers, chains or molecules. In a limit that is rich in one of the host's elements, the monolayer sets the other's, and no further compound is considered. A method in which the monolayer is unstable against its elements has no such limits. Heights count from the bent sheet, and nearest atoms are in Å from the defect's middle, with z along the normal. Moments are Hirshfeld's. A small v is a vacancy.", "notes": ["HSE06 suits metals poorly, so its formation energies that rest on metallic Re are less sure, though the levels don't rest on that. In HSE06, r²SCAN+rVV10 and rev-vdW-DF2 that metal has a cohesion of about 6.8, 8.0 and 8.1 eV an atom.", "Re_Mo–P_Te(-1) has opposed moments in HSE06, which favours them, so it may be a broken-symmetry stand-in for the true spin state. Its largest moment is 0.7 μB there, and 0.5 in r²SCAN+rVV10.", "In HSE06 the level to the charge +2 lies well inside the valence band, and isn't listed.", "In HSE06 the level to the charge -2 lies well inside the conduction band, and isn't listed."], "host_values": {"lattice_constants_Å": {"HSE06": [3.512], "r²SCAN+rVV10": [3.54], "rev-vdW-DF2": [3.538]}, "bonds_in_HSE06_Å": {"Mo–Te": [2.7]}, "band_gap_eV": {"HSE06": 1.57, "screened hybrid": 1.9, "r²SCAN+rVV10": 1.17, "rev-vdW-DF2": 1.11, "r²SCAN+rVV10 with spin–orbit coupling": 1.04, "G₀W₀ from r²SCAN, on HSE06's structure": 1.67}, "valence_band_from_the_vacuum_eV": {"HSE06": -5.22, "screened hybrid": -5.4, "r²SCAN+rVV10": -5.08, "rev-vdW-DF2": -5.08, "r²SCAN+rVV10 with spin–orbit coupling": -4.95}, "static_screening_length_in_r²SCAN+rVV10_Å": 67.6, "carriers_trapped_by_the_perfect_sheet": {"about": "In the same cells and methods, the sheet with no defect was searched for a pair of holes or of electrons that traps itself, from joined atoms and broken bonds, and in HSE06 for a single carrier, from a few distortions. A positive depth means that they are lower trapped than in the band, and a negative one that the state is metastable. No barrier to trapping was calculated, and none of this was checked against a measurement.", "states": [{"carriers": "an electron", "structure_in_HSE06": "No bond is made or broken. The largest moment is 0.78 μB, on Mo.", "transition": "(0/-1)", "below_the_conduction_band_eV": {"HSE06": -0.06, "screened hybrid": 0.02}}, {"carriers": "two electrons", "structure_in_HSE06": "No bond is made or broken. The largest moment is 0.80 μB, on Mo.", "transition": "(0/-2)", "below_the_conduction_band_eV": {"HSE06": -0.33, "screened hybrid": -0.24}}]}, "formation_energy_eV_per_formula_unit": {"HSE06": -1.0, "r²SCAN+rVV10": -0.66, "rev-vdW-DF2": -0.53}}, "formation_energy_when_neutral_eV": {"from hcp Re, black P, bcc Mo and solid Te (P3_121)": {"HSE06": 1.09, "r²SCAN+rVV10": 1.18, "rev-vdW-DF2": 1.04}, "on the two limits": "They are lower bounds, since a guest's own compounds with the host's elements may form first, which can raise them by several eV.", "Mo-rich, with Re from hcp Re and P from black P": {"HSE06": 0.59, "r²SCAN+rVV10": 0.85, "rev-vdW-DF2": 0.77}, "Te-rich, with Re from hcp Re and P from black P": {"HSE06": 0.09, "r²SCAN+rVV10": 0.52, "rev-vdW-DF2": 0.51}}, "energy_to_part_it_into_its_two_neutral_defects_eV": {"HSE06": 0.96, "r²SCAN+rVV10": 0.92, "rev-vdW-DF2": 1.02}, "charge_with_the_Fermi_level_at_mid_gap": {"HSE06": "0", "screened hybrid": "0", "r²SCAN+rVV10": "0", "rev-vdW-DF2": "0"}, "charges_stable_within_the_gap": {"HSE06": [0, -1], "screened hybrid": [1, 0, -1]}, "charge_transition_levels": [{"transition": "(+1/0)", "from_the_vacuum_eV": {"HSE06": -5.25, "screened hybrid": -5.22, "r²SCAN+rVV10": -5.23, "rev-vdW-DF2": -5.31, "r²SCAN+rVV10 with spin–orbit coupling": -5.21}, "above_the_valence_band_eV": {"HSE06": -0.03, "screened hybrid": 0.18, "r²SCAN+rVV10": -0.15, "rev-vdW-DF2": -0.23, "r²SCAN+rVV10 with spin–orbit coupling": -0.26}, "below_the_conduction_band_eV": {"HSE06": 1.6, "screened hybrid": 1.73, "r²SCAN+rVV10": 1.33, "rev-vdW-DF2": 1.34, "r²SCAN+rVV10 with spin–orbit coupling": 1.3}}, {"transition": "(0/-1)", "from_the_vacuum_eV": {"HSE06": -3.81, "screened hybrid": -3.75, "r²SCAN+rVV10": -3.83, "rev-vdW-DF2": -3.82, "r²SCAN+rVV10 with spin–orbit coupling": -3.82}, "above_the_valence_band_eV": {"HSE06": 1.41, "screened hybrid": 1.65, "r²SCAN+rVV10": 1.25, "rev-vdW-DF2": 1.26, "r²SCAN+rVV10 with spin–orbit coupling": 1.13}, "below_the_conduction_band_eV": {"HSE06": 0.16, "screened hybrid": 0.26, "r²SCAN+rVV10": -0.07, "rev-vdW-DF2": -0.16, "r²SCAN+rVV10 with spin–orbit coupling": -0.09}}], "agreement_of_the_methods": "HSE06, r²SCAN+rVV10 and rev-vdW-DF2 agree on the sign of the formation energy from the elements, and span 0.14 eV, or 12% of the largest. HSE06, screened hybrid, r²SCAN+rVV10 and rev-vdW-DF2 agree on its charge at mid-gap. From the vacuum, the 4 functionals' (+1/0) levels span 0.09 eV, or 6% of HSE06's gap. From the vacuum, the 4 functionals' (0/-1) levels span 0.08 eV, or 5% of HSE06's gap.", "states": [{"charge": 1, "method": "HSE06", "net_spin_μB": 1, "structure": "One Re lies 0.05 Å sideways from a site of Mo, with 1 P at 2.35 Å, 5 Te at 2.69 Å and 6 Mo at 3.43 (×2), 3.51 (×2) and 3.53 (×2) Å. One P lies 0.55 Å inwards from a site of Te, with 1 Re at 2.35 Å and 2 Mo at 2.37 Å. The two sites are 2.71 Å apart. The Re and the P are 2.35 Å apart.", "largest_moments_μB": ["P 0.39", "Mo 0.09", "Mo 0.09", "Mo 0.08", "Mo 0.08", "Mo 0.06", "Mo 0.06"], "Bader_charges_e": ["Re +0.19", "P -0.45"], "one_electron_levels_in_the_gap_eV": {"HSE06": ["1.40: up, empty, 71% on Mo, 14% on Re, 14% on Te", "0.63: down, empty, 39% on Mo, 30% on P, 27% on Te", "1.44: down, empty, 73% on Mo, 14% on Te, 13% on Re"], "r²SCAN+rVV10 with spin–orbit coupling": ["0.20: empty", "0.89: empty", "0.92: empty"]}, "charge_correction_eV": 0.64, "nearest_atoms": ["Re 0.00 -0.99 -0.08", "P 0.00 0.99 1.19", "Mo -1.74 1.97 -0.08", "Mo 1.74 1.97 -0.08", "Te 1.72 -1.99 1.73", "Te -1.72 -1.99 1.73", "Te 1.76 -2.04 -1.82", "Te -1.76 -2.04 -1.82", "Te 0.00 0.98 -1.92", "Te -1.73 3.99 1.74", "Te 1.73 3.99 1.74", "Te 3.48 1.00 1.75", "Te -3.48 1.00 1.75", "Mo -1.74 -4.05 -0.02", "Mo 1.74 -4.05 -0.02", "Mo -3.51 -1.02 -0.04", "Mo 3.51 -1.02 -0.04"]}, {"charge": 0, "method": "HSE06", "net_spin_μB": 0, "structure": "One Re lies 0.05 Å along the normal and 0.11 Å sideways from a site of Mo, with 1 P at 2.40 Å, 5 Te at 2.68 (×3) and 2.69 (×2) Å and 6 Mo at 3.30 (×2), 3.53 (×2) and 3.58 (×2) Å. One P lies 0.34 Å inwards from a site of Te, with 1 Re at 2.40 Å and 2 Mo at 2.43 Å. The two sites are 2.71 Å apart. The Re and the P are 2.39 Å apart.", "Bader_charges_e": ["Re +0.19", "P -0.52"], "one_electron_levels_in_the_gap_eV": {"HSE06": [], "r²SCAN+rVV10 with spin–orbit coupling": []}, "nearest_atoms": ["Re 0.00 -0.94 -0.10", "P 0.00 0.94 1.38", "Mo 1.67 1.90 -0.10", "Mo -1.67 1.90 -0.10", "Te 1.70 -1.98 1.70", "Te -1.70 -1.98 1.70", "Te 0.00 0.95 -1.99", "Te -1.76 -2.05 -1.82", "Te 1.75 -2.05 -1.82", "Te 1.72 3.92 1.72", "Te -1.72 3.92 1.72", "Te -3.45 0.98 1.73", "Te 3.45 0.98 1.73", "Mo -1.73 -4.07 -0.03", "Mo 1.73 -4.08 -0.03", "Mo -3.53 -1.05 -0.05", "Mo 3.53 -1.04 -0.05"]}, {"charge": -1, "method": "HSE06", "net_spin_μB": 1, "structure": "One Re lies 0.29 Å sideways from a site of Mo, with 1 P at 2.37 Å, 5 Te at 2.64, 2.71 (×3) and 2.72 Å and 4 Mo at 3.19 (×2), 3.50 and 3.57 Å. One P lies 0.30 Å inwards and 0.07 Å sideways from a site of Te, with 1 Re at 2.37 Å and 2 Mo at 2.44 Å. The two sites are 2.71 Å apart. The Re and the P are 2.36 Å apart.", "largest_moments_μB": ["Mo 0.70", "Re 0.63", "Mo -0.33", "Mo -0.13", "Mo 0.13", "Mo -0.06"], "Bader_charges_e": ["Re +0.24", "P -0.54"], "one_electron_levels_in_the_gap_eV": {"HSE06": ["0.58: up, filled, 48% on Mo, 25% on Te, 22% on Re, 5% on P", "0.17: down, filled, 62% on Mo, 27% on Te, 7% on Re"], "r²SCAN+rVV10 with spin–orbit coupling": ["0.11: filled", "0.63: filled"]}, "charge_correction_eV": 0.65, "nearest_atoms": ["Re 0.01 -0.90 -0.11", "P -0.01 0.90 1.42", "Mo -1.68 1.80 -0.11", "Mo 1.64 1.84 -0.11", "Te -1.67 -2.14 1.63", "Te 1.65 -2.13 1.66", "Te -0.02 0.90 -2.03", "Te -1.72 -2.21 -1.75", "Te 1.70 -2.21 -1.78", "Te -1.74 3.81 1.71", "Te 1.70 3.82 1.72", "Te -3.44 0.85 1.73", "Te 3.40 0.86 1.72", "Mo 3.50 -1.17 -0.05", "Mo -3.55 -1.16 -0.05", "Mo 1.76 -4.29 -0.02", "Mo -1.82 -4.33 -0.02"], "next_states_found": [{"higher_by_eV": {"HSE06": 0.09}, "net_spin_μB": 1, "structure": "One Re lies 0.19 Å sideways from a site of Mo, with 1 P at 2.40 Å, 5 Te at 2.67 (×2), 2.68 and 2.71 (×2) Å and 4 Mo at 3.25, 3.33, 3.45 and 3.55 Å. One P lies 0.34 Å inwards and 0.06 Å sideways from a site of Te, with 1 Re at 2.40 Å and 2 Mo at 2.42 Å. The two sites are 2.71 Å apart. The Re and the P are 2.40 Å apart."}, {"higher_by_eV": {"HSE06": 0.3}, "net_spin_μB": 3, "structure": "One Re lies 0.34 Å sideways from a site of Mo, with 1 P at 2.34 Å, 5 Te at 2.62, 2.72 (×2) and 2.74 (×2) Å and 4 Mo at 3.13 (×2) and 3.55 (×2) Å. One P lies 0.28 Å inwards and 0.08 Å sideways from a site of Te, with 1 Re at 2.34 Å and 2 Mo at 2.44 Å. The two sites are 2.70 Å apart. The Re and the P are 2.34 Å apart."}]}], "run_times": ["r²SCAN+rVV10 single point in our DFT code (36 atoms): 14 s on 4 vCPUs (AMD EPYC).", "r²SCAN+rVV10 rough relaxations of the search, up to eight in turn, in our DFT code, 15 runs (36 atoms): 57 to 2,078 s each on 4 vCPUs (AMD EPYC 9755).", "relaxations with a learned potential, and not DFT (36 atoms): 4 s on one shared H100.", "r²SCAN+rVV10 single point in our DFT code, 7 runs (108 atoms): 43 to 290 s each on 16 vCPUs (AMD EPYC, AMD EPYC 9755, Intel Xeon 6975P-C, Intel Xeon Platinum 8488C).", "r²SCAN+rVV10 relaxation in our DFT code, 10 runs (108 atoms): 119 to 499 s each on 16 vCPUs (AMD EPYC 9755, Intel Xeon 6975P-C, Intel Xeon Platinum 8488C).", "HSE06 single point in our DFT code (108 atoms): 14 s on one H100.", "HSE06 relaxation in our DFT code, 16 runs (108 atoms): 15 to 97 s each on one H100.", "HSE06 search for a lower electronic state in our DFT code, 5 runs (108 atoms): 48 to 103 s each on one H100.", "r²SCAN+rVV10 search for a lower electronic state in our DFT code, 6 runs (108 atoms): 685 to 1,826 s each on 16 vCPUs (AMD EPYC 9755, Intel Xeon 6975P-C).", "screened hybrid single point in our DFT code (108 atoms): 31 s on one H200.", "screened hybrid single point with a search for a lower electronic state in our DFT code, 5 runs (108 atoms): 49 to 176 s each on one H100.", "rev-vdW-DF2 single point in our DFT code (108 atoms): 26 s on 16 vCPUs (AMD EPYC).", "rev-vdW-DF2 relaxation with a search for a lower electronic state in our DFT code, 5 runs (108 atoms): 144 to 589 s each on 16 vCPUs (AMD EPYC 9755).", "r²SCAN+rVV10 spin–orbit single point in our DFT code (108 atoms): 15 s on one H200.", "r²SCAN+rVV10 spin–orbit single point with a search for a lower electronic state in our DFT code, 5 runs (108 atoms): 31 to 67 s each on one H100."]}